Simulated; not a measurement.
{"formula": "MgZnO2", "space_group": "Pmc2_1", "property": "point defect", "of": {"defect": "interstitial H"}, "method": {"name": "HSE06 supercell at one k-point, with the atoms relaxed from where r²SCAN left them after a search in PBEsol, and corrected for its size, with r²SCAN's changes of energy in a larger supercell of 160 atoms", "program": "VASP 6.6.1, with our DFT code for the band gap and the permittivities, and pydefect 0.10.1 for the correction", "known_error": "Hydrogen's levels were 0.09 eV from measured ones on average in eight semiconductors, though in wide gaps it came out deep where a shallow state is also seen; those tests had no larger supercell and no relaxation in the hybrid."}, "notes": ["Charges from +1 to −1 were calculated, in a supercell of 64 atoms whose images lie 10.0 Å apart. There, at one mean-value k-point, away from Γ, VASP relaxed 23 defect structures with PBEsol, and then, with r²SCAN, the best at each charge that the defect held. A relaxation stops, often at its first step in the second functional, once it is predicted to gain under 4 meV more in the first or 8 meV in the second, and that gain is counted. One that runs out of steps may have up to 50 meV left. The size correction (after Kumagai and Oba) uses a static permittivity of 6.5 to 7.7 by axis.", "Only its likeliest places were calculated, so a lower one may have been missed. Only the nearest neighbours are listed, so longer bonds may be left out.", "The remaining notes are on the crystal's structure and ground state.", "The gap in r²SCAN is typically 20 to 30% too narrow, by our tests."], "caution": "Some of these results are doubtful; see the notes after them.", "values": {"host_band_gap_eV": 3.86, "stable_charges": [1, -1], "further_charges_may_be_stable": true, "transition_levels": [{"charges": "+1/-1", "above_valence_band_eV": 3.71, "below_conduction_band_eV": 0.15}]}, "structure": {"cell": {"a": 3.265, "b": 5.614, "c": 5.153}, "sites": [["Mg", "2a", 0, 0.1706, 0], ["Zn", "2b", 0.5, 0.3329, 0.5002], ["O", "2a", 0, 0.1638, 0.6163], ["O", "2b", 0.5, 0.3324, 0.1146]], "relaxed_in": "r²SCAN", "starting_structure": "an ordered model of a disordered alloy, made by putting other elements into a structure from the Materials Project or the Crystallography Open Database and relaxing it with the learned potential PET-OMat"}, "ground_state": {"method": "r²SCAN", "program": "our DFT code", "energy_above_hull_meV_per_atom": 51, "magnetic_order": "none"}, "notes_on_the_results": {"notes": ["VASP then relaxed the perfect cell and three of the defect's structures in HSE06, on the same lattice. The perfect cell's atoms moved by up to 0.01 Å, which gained 0.00 eV, and the defect's structures were given the same moves beforehand. The valence-band top is the perfect cell's highest level, moved by r²SCAN's step from its k-point to the true top, and the gap of 3.9 eV is HSE06's by our DFT code.", "With r²SCAN, VASP also relaxed the states that are stable or nearly so in a larger supercell, of 160 atoms whose images lie 13.1 Å apart, and corrected them likewise. That changed their energies by 0.00 eV at +1, 0.00 eV at 0 and −0.01 eV at −1. HSE06 wasn't run in that cell, and its energies at those charges are given the same changes.", "As the Fermi level rises through the gap, the defect's charge goes from +1 to −1. (+1/−1) lies 3.71 eV above the valence-band top and 0.15 eV below the conduction-band bottom. It takes more than one electron at once, but there the charge 0 lies 0.06 eV higher by a hydrogen-like estimate, so near that a negative U isn't shown.", "Counting from the valence-band top, the study from r²SCAN's energies, in the same gap, has (+1/−1) at 3.63 eV.", "At a charge of +1, it has 1 O at 0.97 Å. At a charge of −1, it has 1 Zn at 1.77 Å and 2 Mg at 1.95 Å.", "The defect's own relaxation in HSE06 gained 0.01 eV at +1, 0.03 eV at 0 and 0.01 eV at −1.", "From H₂ gas at 1000 K and 1 bar, whatever else that would form, H⁺ costs −1.20 eV with the Fermi level at the valence-band top.", "HSE06 often makes so wide a gap too narrow, by a few tenths of an eV or, in the widest, by over 2 eV, so levels may lie further from one edge or both than is given, and one just inside the true gap may be missed.", "Another form of this crystal is 1 meV per atom lower, so this one may be unstable to a distortion that this supercell can't hold."]}, "run_times": {"this_property": ["Our DFT code, r²SCAN single point (8 atoms, 90 k-points): 12 s on 4 vCPUs (Intel Xeon).", "Our DFT code, HSE06 single point with band energies (8 atoms, 108 k-points, bands at 4 k-points): 38 s on 16 vCPUs (AMD EPYC).", "Our DFT code, r²SCAN single point with band energies (8 atoms, 250 k-points, bands at 4 k-points): 14 s on 4 vCPUs (Intel Xeon).", "Our DFT code, r²SCAN DFPT Γ-point phonons, permittivity and Born charges with their ground state (8 atoms, 160 k-points, further k-points of its own for the field's response): 16 s on 16 vCPUs (AMD EPYC).", "pydefect, finite-size charge corrections, 26 runs: 2 to 3 s each on 4 vCPUs (AMD EPYC), summing to 56 s.", "Its runs, timed or not, include those on the perfect crystal, and the semilocal search for the defect's structures."]}}